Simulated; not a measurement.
{"material": "amorphous SiO₂/largely crystalline HfO₂ with an oxide layer of 75% Ba and 25% Yb", "family": "dipole layers between amorphous silica and largely crystalline hafnia", "design": {"dopant": "Yb", "codopant": "Ba", "share": 75}, "added_cations_1e14_per_cm2": {"Ba": 5.44, "Yb": 1.81}, "method": "Learned potentials made this structure. NEP89 quenched the two films, and PET-MAD relaxed them, and then, with every mass set to 25 u, melted the middle of the stack at 5000 K, held it at 3200 K for 4.5 ps, cooled it to 1400 K in 9 ps and then to 100 K, and relaxed it. r²SCAN in VASP at 420 eV (PAW, Γ point, dipole correction) then relaxed it for up to 12 steps, towards 0.12 eV/Å. Atoms tagged 0 stayed where the potentials put them, and those tagged 2 moved as one body. A threshold shift is the vacuum step of a blank, which is the same stack with a layer of HfO₂, less this stack's. The learned potential is poor for open 4f shells, so it melted Lu in place of Yb, and only the DFT relaxation tells the two apart. There Yb is trivalent, with its 4f electrons held in the core, so their levels are left out of the gap. Our DFT code has no PAW file of Eu, Gd or Yb with 4f in the core, so VASP calculated these cells. The undoped ones are our DFT code's.", "check_against_measurements": "This method missed its check: for six elements, differences between mean shifts were 0.32 V off, where 0.25 was allowed and predicting no change gives 0.44. That supports a large change's direction, and not its size. The other quantities are unchecked. No measured shift was compared for Ba. No measured shift was compared for Yb.", "limits": "There is no silicon channel, gate metal or fixed charge, and the layer was put at the interface by hand. The potentials have no explicit long-range electrostatics. PET-MAD's energies favour large dipoles more than r²SCAN's do, so it probably exaggerates differences between layers. The slab's free faces can set its gap. The melt's height is fixed by an assumed volume for each oxide, which the added thickness mostly repeats.", "note": "This is one small glass. Its step scatters from glass to glass by 0.6 to 1.2 V, depending on the layer, so only the mean of many is a prediction. A state's shares are of its weight inside VASP's PAW spheres, and another division would give other shares.", "zero_of_the_shifts": "The blank only adds HfO₂ to HfO₂, which should shift nothing, yet its vacuum step lies 0.26 ± 0.05 V from that of the stack with no layer, for an unknown cause. So the zero of these shifts is unsure by about that much, and those from the blank were mostly more negative than the measured ones.", "threshold_shift_of_all_cells_V": {"mean": -1.179, "standard_error": 0.086, "cells": 127, "mean_from_the_stack_with_no_layer": -0.911}, "r2SCAN": {"vacuum_step_hafnia_less_silica_eV": -0.964, "slab_gap_eV": 2.959, "highest_filled_state_shares": {"O": 0.98, "Si": 0.02, "Hf": 0.0, "Ba": 0.0, "Yb": 0.0}, "lowest_empty_state_shares": {"O": 0.17, "Si": 0.0, "Hf": 0.8, "Ba": 0.03, "Yb": 0.0}, "threshold_shift_V": -0.62, "largest_force_left_eV_per_angstrom": 0.089, "dopants": {"Ba": {"effective_coordination_number": 5.35, "oxygen_bond_angstrom": 2.729, "share_of_its_oxygens_on_Si": 0.45, "share_of_its_oxygens_on_Hf": 0.71}, "Yb": {"effective_coordination_number": 5.69, "oxygen_bond_angstrom": 2.203, "share_of_its_oxygens_on_Si": 0.45, "share_of_its_oxygens_on_Hf": 0.55}}, "Si_O_Si_bridges": 42, "oxygens_on_one_Si": 12, "O_O_bonds": 0}, "structure_from_the_learned_potentials": {"cell_angstrom": [10.5, 10.5, 30.0], "elements": "O O Si O O O O Si O O O Si O O O Si O Si Si O O O O O O O Si O Si Si O O O Si O O Si O Si O Si O O O O Si O O Si O Si O O O O Si O O Si O O Si Si O O Si Si O Si Si O O O Hf O Hf O Hf Hf Hf Hf Hf O O O O O Hf O O O O O O O Hf O Hf O Hf O Hf O O Hf O Hf O Hf O O O Hf O O O O Hf O O O O O Hf O Hf Hf O O O Hf O Hf O O O O Hf O Hf O O O O Ba O Ba Ba Ba Ba O O O O O O Yb Ba O O Yb", "tags": "01110110011110011111010011011001010100000110011000001100011110110000110111122212122222121112121122212221112212111122212212121121121111112222212111111111111111111", "positions_angstrom": [[8.967, 6.445, 8.494], [10.313, 7.982, 15.344], [2.079, 2.863, 11.969], [4.723, 7.177, 9.727], [9.405, 0.626, 8.38], [0.302, 5.839, 12.771], [9.472, 4.739, 10.669], [9.169, 3.607, 6.625], [5.308, 5.463, 5.666], [4.383, 5.853, 13.535], [6.272, 1.334, 11.443], [7.492, 8.212, 12.217], [2.931, 9.323, 9.966], [7.286, 8.563, 8.258], [1.901, 3.538, 7.907], [1.266, 8.692, 15.163], [8.981, 0.914, 11.049], [2.056, 4.317, 9.272], [8.744, 0.061, 9.679], [1.217, 9.887, 13.964], [4.008, 9.13, 7.747], [3.566, 4.772, 9.419], [6.119, 5.39, 8.099], [0.86, 5.498, 9.168], [2.502, 1.65, 14.949], [7.912, 1.921, 13.381], [3.455, 10.267, 8.742], [8.688, 4.392, 13.122], [2.502, 0.518, 13.812], [6.698, 5.622, 6.547], [3.082, 10.198, 5.585], [3.785, 10.02, 13.887], [2.336, 0.606, 7.918], [7.705, 0.929, 12.125], [7.866, 4.524, 6.2], [7.656, 9.867, 12.523], [9.377, 0.523, 6.753], [7.292, 7.122, 6.192], [1.704, 3.716, 6.304], [3.676, 7.601, 5.451], [1.979, 0.696, 6.324], [2.264, 1.28, 12.335], [5.416, 5.047, 11.034], [3.804, 6.419, 7.631], [4.608, 0.813, 9.265], [4.826, 4.703, 12.431], [5.344, 9.41, 10.878], [8.884, 2.026, 6.301], [8.414, 7.812, 9.168], [9.402, 3.874, 8.21], [4.685, 5.792, 8.822], [0.396, 0.261, 6.176], [1.8, 3.189, 10.405], [3.344, 3.751, 12.5], [2.661, 4.949, 5.742], [9.754, 5.168, 9.115], [0.123, 4.007, 5.943], [0.592, 3.314, 12.576], [7.43, 3.465, 13.771], [3.4, 7.899, 11.99], [7.685, 7.64, 10.663], [7.172, 8.71, 6.624], [10.066, 4.535, 12.176], [7.158, 0.162, 9.42], [8.358, 9.813, 6.255], [4.127, 9.036, 6.13], [3.829, 6.07, 6.048], [2.122, 2.226, 5.748], [4.131, 8.333, 10.643], [5.792, 0.33, 10.26], [5.762, 9.239, 5.958], [9.446, 9.026, 9.664], [7.97, 6.648, 16.06], [9.543, 6.477, 17.371], [0.582, 1.525, 20.972], [3.892, 9.294, 23.014], [0.391, 5.413, 24.494], [2.14, 1.458, 24.117], [4.312, 7.932, 13.904], [7.388, 4.05, 23.024], [5.776, 6.057, 20.548], [2.141, 6.71, 24.122], [9.131, 5.46, 22.542], [7.393, 7.858, 24.549], [9.128, 0.21, 22.531], [0.39, 7.856, 24.545], [3.713, 9.581, 20.94], [0.39, 4.047, 23.019], [7.339, 9.202, 20.864], [5.828, 3.266, 18.039], [6.924, 1.263, 20.226], [5.643, 8.18, 22.733], [4.181, 1.452, 19.864], [2.139, 5.459, 22.539], [4.099, 7.03, 20.784], [0.245, 10.199, 17.857], [7.388, 2.605, 24.546], [7.39, 9.296, 23.014], [9.137, 2.934, 22.73], [2.396, 8.033, 20.334], [9.139, 8.18, 22.73], [0.389, 9.295, 23.015], [7.385, 0.163, 24.488], [0.265, 4.285, 20.978], [9.038, 4.896, 20.176], [1.914, 9.629, 19.223], [9.136, 1.459, 24.116], [5.638, 2.933, 22.733], [2.237, 0.772, 20.268], [5.642, 5.462, 22.54], [5.818, 6.386, 18.559], [6.169, 7.884, 13.062], [9.153, 1.409, 20.635], [5.208, 9.296, 18.532], [3.892, 0.16, 24.487], [2.142, 2.93, 22.727], [0.39, 2.603, 24.539], [9.114, 8.247, 20.099], [5.637, 0.21, 22.529], [3.891, 7.855, 24.544], [7.128, 4.18, 20.846], [2.14, 8.18, 22.73], [9.394, 8.422, 18.043], [5.642, 6.709, 24.127], [2.354, 7.585, 14.673], [5.638, 10.148, 20.245], [5.638, 1.456, 24.117], [0.424, 8.478, 20.984], [4.439, 4.283, 20.638], [0.382, 0.163, 24.487], [4.414, 7.396, 17.542], [10.216, 6.399, 19.36], [5.732, 2.874, 19.899], [4.393, 5.667, 16.544], [9.097, 2.933, 19.435], [9.478, 10.331, 19.547], [7.387, 5.413, 24.504], [9.139, 6.71, 24.126], [3.887, 2.602, 24.546], [3.89, 4.047, 23.021], [2.137, 0.208, 22.534], [8.384, 5.037, 18.126], [3.89, 5.412, 24.496], [4.944, 8.354, 15.837], [0.808, 8.278, 11.795], [7.802, 6.677, 20.457], [9.534, 2.87, 16.857], [2.178, 4.606, 19.502], [3.74, 0.593, 16.91], [7.801, 9.218, 15.575], [8.787, 7.711, 13.028], [1.438, 1.388, 18.372], [1.664, 9.42, 16.554], [5.945, 3.754, 13.26], [2.66, 7.122, 18.553], [9.512, 0.409, 16.573], [9.345, 6.232, 14.4], [2.507, 4.784, 14.947], [7.539, 3.772, 15.341], [0.057, 5.308, 16.1], [6.449, 4.978, 16.903]]}, "structure_after_r2SCAN": {"cell_angstrom": [10.5, 10.5, 30.0], "elements": "O O Si O O O O Si O O O Si O O O Si O Si Si O O O O O O O Si O Si Si O O O Si O O Si O Si O Si O O O O Si O O Si O Si O O O O Si O O Si O O Si Si O O Si Si O Si Si O O O Hf O Hf O Hf Hf Hf Hf Hf O O O O O Hf O O O O O O O Hf O Hf O Hf O Hf O O Hf O Hf O Hf O O O Hf O O O O Hf O O O O O Hf O Hf Hf O O O Hf O Hf O O O O Hf O Hf O O O O Ba O Ba Ba Ba Ba O O O O O O Yb Ba O O Yb", "tags": "01110110011110011111010011011001010100000110011000001100011110110000110111122212122222121112121122212221112212111122212212121121121111112222212111111111111111111", "positions_angstrom": [[8.967, 6.445, 8.494], [10.386, 7.861, 15.171], [2.17, 2.762, 11.924], [4.739, 7.169, 9.723], [9.405, 0.626, 8.38], [0.382, 5.717, 12.709], [9.505, 4.671, 10.656], [9.169, 3.607, 6.625], [5.308, 5.463, 5.666], [4.45, 5.761, 13.415], [6.297, 1.254, 11.484], [7.517, 8.102, 12.202], [2.927, 9.311, 9.956], [7.286, 8.563, 8.258], [1.901, 3.538, 7.907], [1.346, 8.54, 15.044], [9.002, 0.907, 11.03], [2.052, 4.307, 9.274], [8.748, 0.052, 9.671], [1.296, 9.787, 13.9], [4.008, 9.13, 7.747], [3.54, 4.805, 9.424], [6.119, 5.39, 8.099], [0.86, 5.498, 9.168], [2.548, 1.534, 14.946], [7.972, 1.767, 13.383], [3.455, 10.267, 8.742], [8.796, 4.233, 13.106], [2.571, 0.419, 13.784], [6.698, 5.622, 6.547], [3.082, 10.198, 5.585], [3.857, 9.921, 13.929], [2.336, 0.606, 7.918], [7.745, 0.813, 12.113], [7.866, 4.524, 6.2], [7.762, 9.74, 12.447], [9.377, 0.523, 6.753], [7.292, 7.122, 6.192], [1.704, 3.716, 6.304], [3.676, 7.601, 5.451], [1.979, 0.696, 6.324], [2.372, 1.184, 12.302], [5.48, 4.941, 10.922], [3.804, 6.419, 7.631], [4.608, 0.813, 9.265], [4.926, 4.602, 12.337], [5.346, 9.396, 10.851], [8.884, 2.026, 6.301], [8.414, 7.812, 9.168], [9.402, 3.874, 8.21], [4.685, 5.792, 8.822], [0.396, 0.261, 6.176], [1.84, 3.146, 10.381], [3.461, 3.625, 12.431], [2.661, 4.949, 5.742], [9.754, 5.168, 9.115], [0.123, 4.007, 5.943], [0.681, 3.193, 12.548], [7.531, 3.318, 13.734], [3.404, 7.877, 11.966], [7.701, 7.576, 10.641], [7.172, 8.71, 6.624], [10.145, 4.408, 12.134], [7.162, 0.165, 9.411], [8.358, 9.813, 6.255], [4.127, 9.036, 6.13], [3.829, 6.07, 6.048], [2.122, 2.226, 5.748], [4.135, 8.328, 10.625], [5.796, 0.318, 10.254], [5.762, 9.239, 5.958], [9.447, 9.017, 9.656], [8.127, 6.331, 16.089], [9.695, 6.064, 17.363], [0.855, 1.029, 20.93], [4.168, 8.712, 22.886], [0.667, 4.83, 24.366], [2.416, 0.875, 23.99], [4.349, 7.801, 13.844], [7.664, 3.468, 22.896], [6.019, 5.574, 20.481], [2.417, 6.127, 23.994], [9.407, 4.878, 22.414], [7.669, 7.276, 24.421], [9.404, -0.373, 22.403], [0.666, 7.273, 24.417], [4.018, 9.037, 20.819], [0.666, 3.464, 22.892], [7.579, 8.683, 20.767], [6.014, 2.824, 17.965], [7.21, 0.786, 20.132], [5.919, 7.597, 22.605], [4.488, 0.937, 19.816], [2.415, 4.877, 22.411], [4.288, 6.462, 20.689], [0.469, 9.834, 17.874], [7.664, 2.023, 24.419], [7.666, 8.714, 22.886], [9.413, 2.351, 22.602], [2.654, 7.577, 20.228], [9.415, 7.597, 22.602], [0.665, 8.713, 22.888], [7.661, -0.419, 24.36], [0.523, 3.762, 20.868], [9.291, 4.386, 20.085], [2.142, 9.19, 19.167], [9.412, 0.877, 23.988], [5.914, 2.351, 22.605], [2.517, 0.316, 20.197], [5.918, 4.88, 22.413], [6.022, 5.952, 18.52], [6.152, 7.852, 12.989], [9.438, 0.961, 20.576], [5.548, 8.838, 18.427], [4.168, -0.422, 24.359], [2.418, 2.348, 22.6], [0.666, 2.021, 24.412], [9.37, 7.762, 20.054], [5.913, -0.372, 22.401], [4.167, 7.272, 24.417], [7.401, 3.649, 20.74], [2.416, 7.598, 22.602], [9.647, 7.997, 18.004], [5.918, 6.127, 23.999], [2.393, 7.421, 14.505], [5.926, 9.689, 20.155], [5.914, 0.874, 23.989], [0.703, 7.961, 20.883], [4.69, 3.736, 20.583], [0.658, -0.42, 24.359], [4.664, 7.03, 17.478], [10.442, 5.92, 19.304], [5.99, 2.374, 19.812], [4.673, 5.361, 16.409], [9.398, 2.433, 19.308], [9.741, 9.835, 19.563], [7.663, 4.831, 24.376], [9.415, 6.128, 23.998], [4.163, 2.02, 24.419], [4.166, 3.464, 22.893], [2.413, -0.375, 22.406], [8.605, 4.559, 18.058], [4.166, 4.83, 24.368], [4.956, 8.124, 15.79], [0.825, 8.15, 11.762], [8.045, 6.173, 20.386], [9.82, 2.517, 16.676], [2.455, 4.187, 19.476], [3.955, 0.198, 16.733], [7.92, 8.934, 15.765], [8.746, 7.496, 13.026], [1.715, 0.974, 18.359], [1.803, 9.162, 16.466], [6.075, 3.71, 13.206], [2.922, 6.724, 18.427], [9.678, 0.074, 16.666], [9.475, 6.087, 14.366], [2.671, 4.62, 14.886], [7.677, 3.489, 15.316], [0.233, 5.082, 16.009], [6.652, 4.582, 16.899]]}, "run_times": ["melt and quench of 2 cells with the learned potential PET-MAD, 64 runs (161 atoms): 2,278 to 5,481 s each on 4 vCPUs (AMD EPYC, Intel Xeon).", "r²SCAN relaxation in VASP, 127 runs (161 atoms): 1,347 to 9,140 s each on 16 vCPUs (AMD EPYC, Intel Xeon).", "HSE06 single point in VASP, 4 runs (161 atoms): 1,898 to 2,344 s each on 16 vCPUs (AMD EPYC)."]}